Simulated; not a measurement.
{"formula": "Sc6Mg2C", "space_group": "Fm-3m", "property": "plasma frequency and Fermi velocity", "method": {"name": "r²SCAN", "program": "The DFT code and BoltzTraP2 26.3.1", "known_error": "In our tests on 28 metals, its plasma frequencies missed the measured ones by 13% in the median and were mostly too high, most of all in the magnets Fe and FeSn, at 1.7 and 2.6 times the measured."}, "notes": ["BoltzTraP2 interpolated the bands from 45 irreducible k-points. The sums over the Fermi surface are at 300 K, without spin–orbit coupling. The plasma frequency is Drude's, unscreened. All electrons are taken to have one mean free path λ, which isn't calculated. Correlations that make electrons heavier are left out.", "These are the figures of the magnetic order that is given, and can change much with that order."], "caution": "The crystal's structure or ground state is in some doubt; see the notes after the results.", "values": {"plasma_frequency_eV": 1.53, "rms_fermi_velocity_1e5_m_per_s": 1.39, "resistivity_times_mean_free_path_1e-16_ohm_m2": 33.3, "spin_polarisation_of_current_percent": -16}, "structure": {"cell": {"a": 9.241}, "sites": [["Sc", "24e", 0.2436, 0, 0], ["Mg", "8c", 0.25, 0.25, 0.25], ["C", "4a", 0, 0, 0]], "relaxed_in": "r²SCAN", "starting_structure": "a calculated one from the Alexandria database"}, "ground_state": {"method": "r²SCAN", "program": "dft", "energy_above_hull_meV_per_atom": 0, "magnetic_order": "ferromagnetic", "kind_of_order_is_decided_in_this_method": false}, "notes_on_the_results": {"notes": ["The mean plasma frequency is 0.99 eV for the majority spin and 1.16 eV for the minority spin, which add in squares. In these sums the two spins have 0.23 and 0.78 states per eV and atom, with root-mean-square velocities of 1.89 and 1.21 × 10⁵ m/s. With one relaxation time, the current's spin polarisation is 16%, in favour of the minority spin.", "The remaining notes are on the crystal's structure and ground state.", "The magnetic order is undecided, since a rougher run with opposed spins, which are slight within the atomic spheres, ended near or below parallel spins and wasn't followed up. DFT often gives a metal weak moments that the real one lacks, so this one's may not be real."]}, "run_times": {"this_property": ["r²SCAN single point with band energies (9 atoms, 432 k-points, bands at 20 k-points, spin-polarised): 22 s on 4 vCPUs (AMD EPYC).", "r²SCAN single point with band energies, 2 runs (9 atoms, 432 k-points, spin-polarised): 11 s (bands at 45 k-points) and 26 s (bands at 320 k-points) on 16 vCPUs (AMD EPYC).", "BoltzTraP2, band interpolation and Boltzmann transport, 2 runs (9 atoms, 18 bands): 5 s (20 irreducible k-points) and 6 s (45 irreducible k-points) on 4 vCPUs (Intel Xeon).", "Together these used 12 vCPU-minutes."]}}